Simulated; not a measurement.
{"material": "amorphous Y₀.₇Al₀.₃O₁.₀₉N₀.₂₇ on GaSb", "family": "amorphous insulators on silicon, germanium and other cubic channels", "design": {"channel": "GaSb", "host": "Y", "guest": "Al", "share": 0.3, "nitrogen": 0.2}, "what": "one periodic stack of amorphous Y₀.₇Al₀.₃O₁.₀₉N₀.₂₇ and GaSb(001), with two interfaces", "formula": "Al21Ga48Y48N21O84Sb40", "method": "A stack is periodic, with two abrupt interfaces on GaSb(001), and has no native oxide, interlayer, hydrogen or fixed charge. Both of the channel's faces end in Ga. The insulator has just enough extra anions to take the electrons of the faces' cut bonds. The insulator was melted and quenched between the faces by the learned potential PET-MAD, with every mass set to 25 u, under restraints that keep the channel whole, its back bonds free of anions, the anions apart and the film unpolarised. Then r²SCAN relaxed it for up to about eight steps at one k-point, with the channel's inner planes held, and lined up the two sides by the potentials at their atoms. The insulator's edges are medians over 6 cells of the glass alone, which PET-MAD quenched and r²SCAN relaxed. They are from PBE0 with 1/ε∞ of exact exchange, in one snapshot of PET-MAD's zero-point and 300 K vibrations. The channel's edges are HSE06's at r²SCAN's lattice, with the valence edge raised as spin–orbit coupling raises r²SCAN's. The code is our DFT code, but for the channel's lattice and spin–orbit shift and the glass's ε∞, which are VASP's.", "check_against_measurements": {"summary": "This method failed its check, against internal photoemission from one group on 12 channels and photoemission from seven groups on silicon. Between channels, a change in the insulator's conduction edge over the channel's valence edge was 0.68 eV off (root mean square), where 0.5 was allowed and predicting no change gives 0.70. A change of insulator was 0.69 eV off for electrons, against 0.64, and 0.87 for holes, against 0.92. Without silica, both were about twice as far off as predicting no change. Against internal photoemission, the conduction edges of insulators other than silica lay 0.5 eV too low on silicon, on average, and 0.5 eV too high on germanium. Barriers for holes were 0.7 eV too high on average, and Al₂O₃'s and HfO₂'s on silicon 0.9 to 2.3 eV too high. Nine of the alloy channels weren't compared, SiGe among them. The channel's gap, which the barrier for electrons subtracts, is unchecked, as are the density, the permittivity and the bonds.", "properties": {}}, "caveats": ["The potential feels no long-range field, and it sets where the ions near the interface end up, and so the interface's dipole. Melting eight pairs again in r²SCAN moved their mean barriers by up to 0.7 eV, and the standard errors leave that out.", "A stack has a gap if r²SCAN gives it over 0.3 eV at its one k-point. The others are averaged in, and the mean is unsound if they are the majority.", "By our own rule, a cell is partly crystallised if its cations' strongest Bragg peak is over half a perfect crystal's. Glassy ones have 0.15 to 0.4 of it, and some lie between.", "The hybrid's gaps of these glasses can miss those of real films by about 2 eV either way. Silica's is 9.9 eV against a measured 8.9 (Afanas'ev and Stesmans, 2000)."], "this_stack": {"electron_barrier_ev": 2.199, "hole_barrier_ev": 1.742, "r2scan_gap_at_one_k_point_ev": 0.785}, "mean_of_all_stacks": {"electron_barrier_ev": 1.93, "hole_barrier_ev": 2.015, "percent_with_a_gap": 100.0}, "partly_crystallised": false, "strongest_bragg_peak_of_the_cations": 0.139, "mean_atom_of_the_channel_faces": {"bonds_to_insulator_anions": 2.0, "bonds_to_insulator_cations": 0.0, "bonds_along_the_face": 0.0, "share_with_under_four_bonds": 0.125}, "largest_force_left_ev_angstrom": 0.075, "quench_ps": 13.8, "structure_from_learned_potential": {"lattice_angstrom": [[12.272, 0.0, 0.0], [0.0, 12.272, 0.0], [0.0, 0.0, 34.158]], "sites_fractional": [["Ga", 0.985, 0.9721, 0.4449], ["Ga", 0.2641, 0.2906, 0.4411], ["Ga", 0.9406, 0.4737, 0.4605], ["Ga", 0.2995, 0.7762, 0.4636], ["Ga", 0.4944, 0.9835, 0.4751], ["Ga", 0.7851, 0.2635, 0.4705], ["Ga", 0.4526, 0.4657, 0.4367], ["Ga", 0.774, 0.7815, 0.4408], ["Sb", 0.1016, 0.3883, 0.4071], ["Sb", 0.3798, 0.1252, 0.4074], ["Sb", 0.1412, 0.8648, 0.4075], ["Sb", 0.3729, 0.6405, 0.4045], ["Sb", 0.6293, 0.3636, 0.4116], ["Sb", 0.8693, 0.1296, 0.4109], ["Sb", 0.611, 0.8933, 0.41], ["Sb", 0.87, 0.6176, 0.4031], ["Ga", 0.9962, 0.2479, 0.3612], ["Ga", 0.2525, 0.0029, 0.3612], ["Ga", 0.0028, 0.7458, 0.361], ["Ga", 0.2434, 0.5021, 0.3608], ["Ga", 0.5015, 0.2502, 0.3612], ["Ga", 0.7461, 0.0045, 0.362], ["Ga", 0.5058, 0.7572, 0.3599], ["Ga", 0.7411, 0.4934, 0.3608], ["Sb", 0.125, 0.125, 0.3144], ["Sb", 0.375, 0.375, 0.3144], ["Sb", 0.125, 0.625, 0.3144], ["Sb", 0.375, 0.875, 0.3144], ["Sb", 0.625, 0.125, 0.3144], ["Sb", 0.875, 0.375, 0.3144], ["Sb", 0.625, 0.625, 0.3144], ["Sb", 0.875, 0.875, 0.3144], ["Ga", 0.0, 0.0, 0.2695], ["Ga", 0.25, 0.25, 0.2695], ["Ga", 0.0, 0.5, 0.2695], ["Ga", 0.25, 0.75, 0.2695], ["Ga", 0.5, 0.0, 0.2695], ["Ga", 0.75, 0.25, 0.2695], ["Ga", 0.5, 0.5, 0.2695], ["Ga", 0.75, 0.75, 0.2695], ["Sb", 0.125, 0.375, 0.2245], ["Sb", 0.375, 0.125, 0.2245], ["Sb", 0.125, 0.875, 0.2245], ["Sb", 0.375, 0.625, 0.2245], ["Sb", 0.625, 0.375, 0.2245], ["Sb", 0.875, 0.125, 0.2245], ["Sb", 0.625, 0.875, 0.2245], ["Sb", 0.875, 0.625, 0.2245], ["Ga", 0.0, 0.25, 0.1796], ["Ga", 0.25, 0.0, 0.1796], ["Ga", 0.0, 0.75, 0.1796], ["Ga", 0.25, 0.5, 0.1796], ["Ga", 0.5, 0.25, 0.1796], ["Ga", 0.75, 0.0, 0.1796], ["Ga", 0.5, 0.75, 0.1796], ["Ga", 0.75, 0.5, 0.1796], ["Sb", 0.125, 0.125, 0.1347], ["Sb", 0.375, 0.375, 0.1347], ["Sb", 0.125, 0.625, 0.1347], ["Sb", 0.375, 0.875, 0.1347], ["Sb", 0.625, 0.125, 0.1347], ["Sb", 0.875, 0.375, 0.1347], ["Sb", 0.625, 0.625, 0.1347], ["Sb", 0.875, 0.875, 0.1347], ["Ga", 0.0065, 0.9902, 0.0906], ["Ga", 0.2602, 0.2427, 0.0902], ["Ga", 0.0001, 0.495, 0.0895], ["Ga", 0.2586, 0.7462, 0.0894], ["Ga", 0.5003, 0.9942, 0.0882], ["Ga", 0.7512, 0.2518, 0.0905], ["Ga", 0.5003, 0.4998, 0.0882], ["Ga", 0.756, 0.7478, 0.0904], ["Sb", 0.1316, 0.3637, 0.0456], ["Sb", 0.3889, 0.1293, 0.0408], ["Sb", 0.153, 0.8918, 0.0452], ["Sb", 0.3943, 0.6362, 0.0416], ["Sb", 0.6339, 0.3776, 0.0435], ["Sb", 0.8603, 0.1049, 0.0485], ["Sb", 0.6406, 0.876, 0.044], ["Sb", 0.8794, 0.6245, 0.0446], ["Ga", 0.0336, 0.1857, 0.0215], ["Ga", 0.2505, 0.0542, 0.9875], ["Ga", 0.0594, 0.7238, 0.0141], ["Ga", 0.2535, 0.5082, 0.006], ["Ga", 0.5532, 0.2235, 0.9975], ["Ga", 0.7366, 0.0065, 0.9904], ["Ga", 0.5806, 0.7322, 0.9921], ["Ga", 0.7273, 0.5178, 0.9941], ["Y", 0.2846, 0.9845, 0.6871], ["O", 0.8298, 0.4686, 0.9591], ["N", 0.3477, 0.4026, 0.4686], ["O", 0.8156, 0.7121, 0.8032], ["Y", 0.2826, 0.0164, 0.8978], ["O", 0.5735, 0.2876, 0.8623], ["O", 0.4414, 0.394, 0.6229], ["O", 0.682, 0.896, 0.7513], ["Y", 0.8781, 0.6173, 0.851], ["Al", 0.0128, 0.9116, 0.6409], ["Al", 0.9145, 0.7809, 0.5832], ["O", 0.1983, 0.4662, 0.7549], ["Y", 0.1171, 0.1651, 0.7397], ["O", 0.3787, 0.3397, 0.8228], ["Y", 0.1037, 0.2385, 0.9281], ["O", 0.2995, 0.1446, 0.783], ["N", 0.3741, 0.908, 0.8006], ["Y", 0.7209, 0.1429, 0.7512], ["O", 0.0332, 0.5731, 0.4864], ["Al", 0.5481, 0.3334, 0.5927], ["Y", 0.9683, 0.5801, 0.6352], ["O", 0.3986, 0.5644, 0.829], ["Al", 0.339, 0.7401, 0.5546], ["Y", 0.6231, 0.413, 0.7399], ["N", 0.3428, 0.0319, 0.6276], ["Y", 0.0114, 0.0205, 0.551], ["Al", 0.6187, 0.0072, 0.8321], ["N", 0.9214, 0.8567, 0.7387], ["O", 0.1305, 0.5953, 0.9943], ["Y", 0.6384, 0.7716, 0.5321], ["N", 0.7804, 0.5859, 0.6367], ["Y", 0.2017, 0.7398, 0.6317], ["Y", 0.356, 0.5538, 0.7675], ["O", 0.3222, 0.647, 0.594], ["Y", 0.2026, 0.8703, 0.7942], ["Y", 0.2332, 0.0456, 0.4868], ["Al", 0.893, 0.3363, 0.7369], ["Y", 0.1478, 0.2752, 0.5469], ["O", 0.6144, 0.9742, 0.613], ["Al", 0.4663, 0.2263, 0.8375], ["O", 0.3302, 0.4461, 0.9657], ["O", 0.5241, 0.2733, 0.948], ["Y", 0.4407, 0.5745, 0.9372], ["O", 0.7806, 0.7216, 0.8981], ["Y", 0.5616, 0.1013, 0.6582], ["Al", 0.061, 0.0045, 0.8637], ["O", 0.7219, 0.0705, 0.6908], ["O", 0.5509, 0.6427, 0.8883], ["Al", 0.0284, 0.9445, 0.7177], ["N", 0.2788, 0.695, 0.5085], ["O", 0.1867, 0.5179, 0.8416], ["O", 0.7893, 0.0493, 0.5689], ["O", 0.0099, 0.7716, 0.6222], ["O", 0.7593, 0.7135, 0.4896], ["O", 0.4197, 0.4525, 0.8927], ["N", 0.6319, 0.6079, 0.9642], ["O", 0.339, 0.5194, 0.6785], ["Y", 0.6532, 0.685, 0.7729], ["O", 0.0051, 0.1997, 0.5746], ["Y", 0.0214, 0.2536, 0.6494], ["Y", 0.6735, 0.8663, 0.9048], ["Y", 0.8524, 0.3861, 0.9001], ["O", 0.5137, 0.0964, 0.8104], ["Al", 0.757, 0.9386, 0.6026], ["Y", 0.6861, 0.4333, 0.5316], ["N", 0.0559, 0.1485, 0.878], ["O", 0.0248, 0.4017, 0.9293], ["O", 0.6558, 0.1272, 0.9765], ["Y", 0.4492, 0.7691, 0.8398], ["O", 0.0897, 0.9231, 0.9068], ["O", 0.4763, 0.7836, 0.561], ["Al", 0.8564, 0.0787, 0.6677], ["O", 0.7697, 0.3323, 0.7105], ["O", 0.9781, 0.847, 0.5446], ["Y", 0.9775, 0.9339, 0.957], ["Y", 0.8258, 0.8909, 0.7955], ["O", 0.9727, 0.4367, 0.8542], ["O", 0.074, 0.25, 0.7963], ["O", 0.8466, 0.1981, 0.6383], ["Al", 0.3906, 0.832, 0.9385], ["O", 0.5866, 0.7449, 0.658], ["N", 0.9883, 0.0832, 0.6955], ["O", 0.9498, 0.9822, 0.8327], ["O", 0.4724, 0.2553, 0.6768], ["O", 0.2, 0.0594, 0.5484], ["O", 0.0205, 0.5873, 0.6971], ["O", 0.3463, 0.8058, 0.6659], ["O", 0.5196, 0.3763, 0.5436], ["Y", 0.4688, 0.858, 0.6182], ["Al", 0.0967, 0.4581, 0.8832], ["N", 0.8633, 0.9437, 0.6419], ["Y", 0.6484, 0.1837, 0.9091], ["Y", 0.1563, 0.4689, 0.6928], ["Y", 0.2081, 0.5348, 0.4937], ["O", 0.2369, 0.6925, 0.7811], ["Al", 0.4574, 0.4229, 0.6765], ["O", 0.0264, 0.3183, 0.7131], ["Al", 0.6846, 0.6167, 0.9089], ["Y", 0.9221, 0.6499, 0.7448], ["O", 0.9046, 0.6406, 0.5689], ["N", 0.476, 0.7102, 0.7505], ["O", 0.0856, 0.0929, 0.982], ["Al", 0.7627, 0.6425, 0.5886], ["Y", 0.7725, 0.8521, 0.699], ["N", 0.5854, 0.5069, 0.6824], ["Y", 0.9021, 0.1636, 0.8324], ["O", 0.6174, 0.5173, 0.7906], ["O", 0.0199, 0.6184, 0.804], ["Y", 0.3342, 0.2224, 0.6333], ["O", 0.3036, 0.9342, 0.9586], ["O", 0.1873, 0.3357, 0.6408], ["O", 0.9063, 0.4629, 0.7607], ["O", 0.6008, 0.9397, 0.5111], ["O", 0.1611, 0.7617, 0.8495], ["Al", 0.3702, 0.0507, 0.815], ["O", 0.8625, 0.2321, 0.7727], ["O", 0.9405, 0.4045, 0.6365], ["N", 0.7384, 0.508, 0.8773], ["N", 0.7622, 0.7994, 0.5822], ["O", 0.3199, 0.7052, 0.9377], ["Al", 0.2391, 0.9876, 0.5913], ["N", 0.61, 0.8552, 0.8313], ["O", 0.7436, 0.0593, 0.8097], ["O", 0.4593, 0.0224, 0.7081], ["O", 0.3824, 0.8691, 0.889], ["O", 0.0975, 0.9819, 0.6076], ["O", 0.3059, 0.2739, 0.5714], ["O", 0.0551, 0.03, 0.4892], ["Y", 0.5685, 0.4733, 0.8497], ["Y", 0.6097, 0.0879, 0.547], ["Y", 0.4501, 0.6667, 0.6882], ["O", 0.7125, 0.2184, 0.5172], ["O", 0.1505, 0.5699, 0.6342], ["O", 0.9015, 0.8536, 0.4603], ["O", 0.4384, 0.4035, 0.7325], ["Y", 0.4005, 0.2762, 0.5164], ["O", 0.2261, 0.2247, 0.4917], ["Al", 0.3201, 0.4503, 0.8527], ["Y", 0.2785, 0.4768, 0.6027], ["Y", 0.8264, 0.2265, 0.5748], ["O", 0.1836, 0.4492, 0.5468], ["N", 0.7505, 0.6762, 0.7178], ["Y", 0.5014, 0.895, 0.7541], ["O", 0.2643, 0.1563, 0.9449], ["N", 0.2104, 0.3512, 0.8859], ["O", 0.5296, 0.8194, 0.9505], ["O", 0.2584, 0.1655, 0.6983], ["Y", 0.2053, 0.2154, 0.8371], ["O", 0.1907, 0.0037, 0.8402], ["Y", 0.1538, 0.7466, 0.9116], ["O", 0.4605, 0.1102, 0.5061], ["N", 0.8032, 0.9422, 0.9482], ["Y", 0.9348, 0.7158, 0.5027], ["O", 0.8075, 0.2251, 0.8845], ["Y", 0.3633, 0.3047, 0.9245], ["Y", 0.0556, 0.4327, 0.7921], ["O", 0.0537, 0.5981, 0.9005], ["O", 0.5317, 0.1885, 0.5982], ["O", 0.3588, 0.9123, 0.4786], ["O", 0.6699, 0.5972, 0.5537], ["Y", 0.4112, 0.2235, 0.7379], ["Al", 0.1534, 0.6466, 0.8191], ["Y", 0.7626, 0.4029, 0.6488], ["N", 0.8494, 0.3888, 0.4924], ["N", 0.3673, 0.1392, 0.8638], ["Y", 0.9849, 0.5587, 0.958], ["O", 0.1456, 0.9817, 0.7463], ["O", 0.5835, 0.2429, 0.7554], ["N", 0.6991, 0.3549, 0.5907], ["O", 0.2744, 0.849, 0.583], ["Al", 0.6789, 0.6272, 0.6728], ["O", 0.0191, 0.7577, 0.9612], ["O", 0.1115, 0.8837, 0.6781], ["O", 0.6276, 0.0297, 0.8834]]}, "structure_after_r2scan": {"lattice_angstrom": [[12.272, 0.0, 0.0], [0.0, 12.272, 0.0], [0.0, 0.0, 34.158]], "sites_fractional": [["Ga", 0.9909, 0.9702, 0.4454], ["Ga", 0.2539, 0.2935, 0.44], ["Ga", 0.9344, 0.4862, 0.4583], ["Ga", 0.289, 0.7765, 0.4605], ["Ga", 0.4895, 0.9825, 0.4689], ["Ga", 0.7794, 0.2685, 0.4658], ["Ga", 0.4496, 0.4676, 0.4334], ["Ga", 0.7783, 0.7848, 0.4402], ["Sb", 0.0973, 0.3933, 0.4051], ["Sb", 0.3722, 0.1303, 0.4052], ["Sb", 0.1376, 0.8639, 0.4048], ["Sb", 0.3759, 0.6448, 0.4028], ["Sb", 0.6251, 0.3629, 0.409], ["Sb", 0.8739, 0.1291, 0.4113], ["Sb", 0.6166, 0.8937, 0.408], ["Sb", 0.866, 0.6225, 0.4008], ["Ga", 0.996, 0.2475, 0.3609], ["Ga", 0.2508, 0.0021, 0.3602], ["Ga", 0.0026, 0.7461, 0.36], ["Ga", 0.2449, 0.5042, 0.361], ["Ga", 0.4986, 0.2485, 0.3598], ["Ga", 0.7504, 0.008, 0.3619], ["Ga", 0.5096, 0.76, 0.359], ["Ga", 0.7404, 0.4934, 0.3599], ["Sb", 0.125, 0.125, 0.3144], ["Sb", 0.375, 0.375, 0.3144], ["Sb", 0.125, 0.625, 0.3144], ["Sb", 0.375, 0.875, 0.3144], ["Sb", 0.625, 0.125, 0.3144], ["Sb", 0.875, 0.375, 0.3144], ["Sb", 0.625, 0.625, 0.3144], ["Sb", 0.875, 0.875, 0.3144], ["Ga", 0.0, 0.0, 0.2695], ["Ga", 0.25, 0.25, 0.2695], ["Ga", 0.0, 0.5, 0.2695], ["Ga", 0.25, 0.75, 0.2695], ["Ga", 0.5, 0.0, 0.2695], ["Ga", 0.75, 0.25, 0.2695], ["Ga", 0.5, 0.5, 0.2695], ["Ga", 0.75, 0.75, 0.2695], ["Sb", 0.125, 0.375, 0.2245], ["Sb", 0.375, 0.125, 0.2245], ["Sb", 0.125, 0.875, 0.2245], ["Sb", 0.375, 0.625, 0.2245], ["Sb", 0.625, 0.375, 0.2245], ["Sb", 0.875, 0.125, 0.2245], ["Sb", 0.625, 0.875, 0.2245], ["Sb", 0.875, 0.625, 0.2245], ["Ga", 0.0, 0.25, 0.1796], ["Ga", 0.25, 0.0, 0.1796], ["Ga", 0.0, 0.75, 0.1796], ["Ga", 0.25, 0.5, 0.1796], ["Ga", 0.5, 0.25, 0.1796], ["Ga", 0.75, 0.0, 0.1796], ["Ga", 0.5, 0.75, 0.1796], ["Ga", 0.75, 0.5, 0.1796], ["Sb", 0.125, 0.125, 0.1347], ["Sb", 0.375, 0.375, 0.1347], ["Sb", 0.125, 0.625, 0.1347], ["Sb", 0.375, 0.875, 0.1347], ["Sb", 0.625, 0.125, 0.1347], ["Sb", 0.875, 0.375, 0.1347], ["Sb", 0.625, 0.625, 0.1347], ["Sb", 0.875, 0.875, 0.1347], ["Ga", 0.0068, 0.9898, 0.0906], ["Ga", 0.2603, 0.2418, 0.0896], ["Ga", 0.9985, 0.4953, 0.0892], ["Ga", 0.2585, 0.7486, 0.0889], ["Ga", 0.4986, 0.9941, 0.0873], ["Ga", 0.7482, 0.2544, 0.0902], ["Ga", 0.5019, 0.4974, 0.088], ["Ga", 0.755, 0.749, 0.0901], ["Sb", 0.1297, 0.3633, 0.045], ["Sb", 0.3843, 0.1262, 0.0385], ["Sb", 0.1478, 0.8895, 0.0431], ["Sb", 0.3932, 0.6337, 0.0414], ["Sb", 0.6308, 0.3749, 0.0409], ["Sb", 0.8586, 0.1057, 0.0489], ["Sb", 0.6358, 0.8724, 0.043], ["Sb", 0.8747, 0.6218, 0.0436], ["Ga", 0.0271, 0.1889, 0.0183], ["Ga", 0.2466, 0.0453, 0.9845], ["Ga", 0.0529, 0.7195, 0.0124], ["Ga", 0.251, 0.5077, 0.0056], ["Ga", 0.5485, 0.2183, 0.9948], ["Ga", 0.7362, 0.0083, 0.9921], ["Ga", 0.5681, 0.7235, 0.9925], ["Ga", 0.7242, 0.5174, 0.9916], ["Y", 0.2874, 0.9781, 0.6858], ["O", 0.8256, 0.4631, 0.9573], ["N", 0.3397, 0.4101, 0.4636], ["O", 0.8067, 0.6997, 0.8014], ["Y", 0.2769, 0.0041, 0.8937], ["O", 0.5654, 0.2769, 0.8596], ["O", 0.444, 0.3911, 0.6186], ["O", 0.6881, 0.9203, 0.7432], ["Y", 0.8726, 0.6119, 0.8499], ["Al", 0.0178, 0.9265, 0.6436], ["Al", 0.9013, 0.8049, 0.5904], ["O", 0.189, 0.4649, 0.7508], ["Y", 0.1147, 0.1554, 0.7366], ["O", 0.3701, 0.3306, 0.8208], ["Y", 0.093, 0.2252, 0.9244], ["O", 0.2915, 0.1361, 0.7788], ["N", 0.3645, 0.9008, 0.796], ["Y", 0.7159, 0.1145, 0.7451], ["O", 0.0235, 0.5809, 0.487], ["Al", 0.5494, 0.3309, 0.5885], ["Y", 0.9646, 0.584, 0.6314], ["O", 0.3934, 0.5521, 0.8277], ["Al", 0.331, 0.7405, 0.5524], ["Y", 0.6211, 0.3963, 0.7363], ["N", 0.352, 0.0255, 0.6266], ["Y", 0.0244, 0.0218, 0.5505], ["Al", 0.6103, 0.995, 0.828], ["N", 0.9186, 0.8388, 0.7367], ["O", 0.1299, 0.5952, 0.992], ["Y", 0.6294, 0.7711, 0.5285], ["N", 0.7762, 0.5888, 0.6354], ["Y", 0.194, 0.7418, 0.6316], ["Y", 0.3518, 0.5404, 0.7665], ["O", 0.3205, 0.6493, 0.5926], ["Y", 0.1931, 0.8621, 0.7933], ["Y", 0.2461, 0.052, 0.489], ["Al", 0.8916, 0.3195, 0.733], ["Y", 0.1561, 0.2786, 0.5516], ["O", 0.6006, 0.9643, 0.6126], ["Al", 0.4562, 0.2174, 0.8356], ["O", 0.325, 0.4448, 0.9648], ["O", 0.5153, 0.2624, 0.9447], ["Y", 0.4366, 0.5686, 0.9346], ["O", 0.7692, 0.721, 0.8949], ["Y", 0.5539, 0.0934, 0.6547], ["Al", 0.0484, 0.9956, 0.8621], ["O", 0.7207, 0.0607, 0.6814], ["O", 0.5427, 0.6343, 0.885], ["Al", 0.0274, 0.9258, 0.717], ["N", 0.2702, 0.6969, 0.5059], ["O", 0.1806, 0.5089, 0.8403], ["O", 0.7608, 0.052, 0.5658], ["O", 0.011, 0.7764, 0.6242], ["O", 0.7565, 0.7146, 0.4875], ["O", 0.4122, 0.4419, 0.8915], ["N", 0.6266, 0.6055, 0.9615], ["O", 0.3328, 0.5009, 0.6731], ["Y", 0.6431, 0.6657, 0.7725], ["O", 0.9994, 0.198, 0.5687], ["Y", 0.018, 0.2461, 0.6422], ["Y", 0.6751, 0.8648, 0.9117], ["Y", 0.8439, 0.3784, 0.8981], ["O", 0.5082, 0.0904, 0.8071], ["Al", 0.7377, 0.9385, 0.5974], ["Y", 0.6886, 0.4371, 0.5289], ["N", 0.0413, 0.1419, 0.8734], ["O", 0.0171, 0.3891, 0.9275], ["O", 0.6499, 0.1207, 0.9738], ["Y", 0.4384, 0.7606, 0.8351], ["O", 0.0793, 0.9179, 0.9057], ["O", 0.4684, 0.7831, 0.5568], ["Al", 0.8514, 0.0652, 0.6586], ["O", 0.7712, 0.3281, 0.7054], ["O", 0.9658, 0.8584, 0.5483], ["Y", 0.9761, 0.9309, 0.9577], ["Y", 0.8138, 0.8794, 0.7925], ["O", 0.9657, 0.4308, 0.8528], ["O", 0.0748, 0.2478, 0.7911], ["O", 0.8497, 0.1892, 0.6323], ["Al", 0.3868, 0.8248, 0.9355], ["O", 0.5774, 0.7329, 0.6567], ["N", 0.984, 0.0463, 0.6848], ["O", 0.9378, 0.9685, 0.8309], ["O", 0.4639, 0.2517, 0.6725], ["O", 0.2075, 0.0627, 0.5497], ["O", 0.0104, 0.5819, 0.6951], ["O", 0.3442, 0.7981, 0.6651], ["O", 0.5251, 0.3733, 0.5388], ["Y", 0.4649, 0.8444, 0.6164], ["Al", 0.0898, 0.4484, 0.8819], ["N", 0.8623, 0.9322, 0.6296], ["Y", 0.6378, 0.1709, 0.9055], ["Y", 0.1394, 0.4639, 0.6904], ["Y", 0.1995, 0.5367, 0.4925], ["O", 0.2362, 0.6844, 0.7826], ["Al", 0.4553, 0.4099, 0.6735], ["O", 0.0224, 0.3002, 0.7067], ["Al", 0.6762, 0.6137, 0.9058], ["Y", 0.9136, 0.6403, 0.7437], ["O", 0.9, 0.6558, 0.5715], ["N", 0.4697, 0.6962, 0.7484], ["O", 0.0747, 0.0936, 0.9794], ["Al", 0.7559, 0.6489, 0.5873], ["Y", 0.773, 0.8441, 0.6954], ["N", 0.5827, 0.496, 0.6802], ["Y", 0.887, 0.1499, 0.8291], ["O", 0.6115, 0.4978, 0.7884], ["O", 0.0147, 0.6125, 0.8028], ["Y", 0.3381, 0.2159, 0.6262], ["O", 0.2967, 0.9248, 0.9549], ["O", 0.1791, 0.3134, 0.6228], ["O", 0.9066, 0.4448, 0.758], ["O", 0.5924, 0.9408, 0.5062], ["O", 0.1542, 0.7539, 0.8499], ["Al", 0.3654, 0.0434, 0.8101], ["O", 0.8628, 0.2052, 0.765], ["O", 0.944, 0.4047, 0.6341], ["N", 0.7323, 0.5034, 0.8753], ["N", 0.7459, 0.8001, 0.5781], ["O", 0.316, 0.6987, 0.9342], ["Al", 0.244, 0.986, 0.5918], ["N", 0.5957, 0.8465, 0.8152], ["O", 0.7363, 0.0495, 0.8082], ["O", 0.4568, 0.0201, 0.708], ["O", 0.385, 0.8621, 0.8859], ["O", 0.1049, 0.9895, 0.609], ["O", 0.3242, 0.266, 0.5649], ["O", 0.0689, 0.0221, 0.4881], ["Y", 0.5613, 0.4623, 0.8481], ["Y", 0.5976, 0.0915, 0.5411], ["Y", 0.4413, 0.654, 0.686], ["O", 0.7081, 0.2168, 0.5109], ["O", 0.1478, 0.5673, 0.6336], ["O", 0.9034, 0.8551, 0.4608], ["O", 0.4351, 0.3926, 0.73], ["Y", 0.4015, 0.2835, 0.5098], ["O", 0.2221, 0.2309, 0.4906], ["Al", 0.3125, 0.4385, 0.8517], ["Y", 0.2831, 0.4812, 0.6027], ["Y", 0.8193, 0.2199, 0.5695], ["O", 0.1938, 0.4507, 0.5454], ["N", 0.7405, 0.6726, 0.7173], ["Y", 0.5034, 0.883, 0.7529], ["O", 0.2562, 0.1448, 0.9411], ["N", 0.2029, 0.341, 0.8836], ["O", 0.5236, 0.8146, 0.9505], ["O", 0.2516, 0.1594, 0.6949], ["Y", 0.1964, 0.2036, 0.8342], ["O", 0.1771, 0.9949, 0.8381], ["Y", 0.1456, 0.7395, 0.9121], ["O", 0.4462, 0.1088, 0.5], ["N", 0.801, 0.9399, 0.9499], ["Y", 0.9263, 0.7226, 0.5091], ["O", 0.7945, 0.2185, 0.8812], ["Y", 0.3509, 0.3017, 0.9262], ["Y", 0.052, 0.4268, 0.7913], ["O", 0.0509, 0.5872, 0.9006], ["O", 0.5325, 0.1865, 0.5953], ["O", 0.3547, 0.9107, 0.4721], ["O", 0.6688, 0.5982, 0.551], ["Y", 0.4083, 0.2099, 0.7336], ["Al", 0.1481, 0.6394, 0.8192], ["Y", 0.7643, 0.403, 0.6454], ["N", 0.8408, 0.3959, 0.4867], ["N", 0.3582, 0.1255, 0.8591], ["Y", 0.9844, 0.5441, 0.9579], ["O", 0.1327, 0.9763, 0.7471], ["O", 0.5845, 0.2232, 0.7458], ["N", 0.7009, 0.3533, 0.5872], ["O", 0.267, 0.8473, 0.5813], ["Al", 0.6716, 0.6197, 0.672], ["O", 0.0123, 0.7534, 0.9599], ["O", 0.1213, 0.8738, 0.6782], ["O", 0.6225, 0.0111, 0.8797]]}, "definitions": "The barrier for holes is the channel's valence edge less the insulator's, and that for electrons is the insulator's conduction edge less the channel's. By our own rule, the glass's valence edge passes over one filled level for every 20 anions, which in oxides usually puts it 0.2 to 0.7 eV under the highest, and with nitrogen can put it further. Its conduction edge passes over up to as many empty levels that are spread over fewer than ten atoms.", "run_times": ["r²SCAN and HSE06 on the channel's crystal in our DFT code (8 atoms): 64 s on 16 vCPUs (AMD EPYC).", "melt, quench and vibrations of the glass with PET-MAD, 6 runs (104 atoms): 1,314 to 2,002 s each on 4 vCPUs (AMD EPYC, Intel Xeon).", "r²SCAN relaxation of the glass in our DFT code, 6 runs (104 atoms): 103 to 409 s each on 16 vCPUs (AMD EPYC, Intel Xeon).", "levels of the glass in our DFT code, once with HSE06 and twice with dielectric-dependent PBE0, 6 runs (104 atoms): 169 to 601 s each on 16 vCPUs (AMD EPYC, Intel Xeon).", "melt and quench of the insulator on the channel with PET-MAD, 10 runs (262 atoms): 1,198 to 1,635 s each on 16 vCPUs (AMD EPYC).", "r²SCAN relaxation of the stack in our DFT code, 10 runs (262 atoms): 307 to 799 s each on 16 vCPUs (AMD EPYC, Intel Xeon)."]}